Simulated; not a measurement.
{"formula": "SbAs2", "space_group": "C2/m", "property": "Bader charges", "method": {"name": "r²SCAN+rVV10, with Bader's analysis of the density", "program": "our DFT code", "known_error": "In our tests on over 100 crystals, our DFT code's and VASP's mean charges of an element differed by 0.01 e in the median, and by about 0.3 e at most, in perchlorates, where our DFT code's match a calculation with all the electrons."}, "notes": ["Sites are numbered by element in the order of the structure's list, and are given only where an element's atoms differ by 0.05 e or more.", "A Bader charge is not an oxidation state: in a salt it's usually smaller, and in an alloy it also counts how the atoms share the space.", "Our own script averages the atoms' charges, and gives any maximum of the density on a bond between two like atoms of a non-metal or metalloid to those atoms.", "Electrons between the atoms, as in an electride, count as an atom's unless the density has a maximum there.", "The values leave out spin–orbit coupling."], "values": {"mean_charges_e": {"Sb": 0.16, "As": -0.08}, "charges_of_unlike_sites_e": {"As1": -0.15, "As2": -0.02}, "mean_basin_volumes_Å3": {"Sb": 31.8, "As": 25.0}}, "structure": {"cell": {"a": 11.931, "b": 3.426, "c": 8.688, "beta": 112.83}, "sites": [["Sb", "4i", 0.0657, 0, 0.1761], ["As", "4i", 0.1451, 0, 0.7815], ["As", "4i", 0.3875, 0, 0.431]], "relaxed_in": "r²SCAN+rVV10", "starting_structure": "a calculated one from the Alexandria database"}, "ground_state": {"method": "r²SCAN+rVV10", "program": "our DFT code", "energy_above_hull_meV_per_atom": 91, "magnetic_order": "none"}, "notes_on_the_results": {"notes": ["The remaining notes are on the crystal's structure and ground state.", "Another structure of this formula, one from Alexandria in space group C2/m too but with its atoms arranged differently, lies 48 meV per atom below the crystal."]}, "run_times": {"this_property": ["Our DFT code, r²SCAN+rVV10 single point with Bader charges (6 atoms, 600 k-points): 15 s on 16 vCPUs (Intel Xeon)."]}}